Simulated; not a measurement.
{"formula": "Au3GeBi2", "space_group": "Imm2", "property": "plasma frequency and Fermi velocity", "method": {"name": "r²SCAN", "program": "The DFT code and BoltzTraP2 26.3.1", "known_error": "In our tests on 28 metals, its plasma frequencies missed the measured ones by 13% in the median and were mostly too high, most of all in the magnets Fe and FeSn, at 1.7 and 2.6 times the measured."}, "notes": ["BoltzTraP2 interpolated the bands from 627 irreducible k-points. The sums over the Fermi surface are at 300 K, without spin–orbit coupling. The plasma frequency is Drude's, unscreened. All electrons are taken to have one mean free path λ, which isn't calculated. Correlations that make electrons heavier are left out."], "structure": {"cell": {"a": 4.028, "b": 15.812, "c": 4.271}, "sites": [["Au", "2a", 0, 0, 0], ["Au", "4d", 0, 0.3708, 0.258], ["Ge", "2b", 0, 0.5, 0.8846], ["Bi", "4d", 0, 0.1791, 0.2739]], "relaxed_in": "r²SCAN", "starting_structure": "a calculated one from the Alexandria database"}, "values": {"plasma_frequency_eV": 6.01, "rms_fermi_velocity_1e5_m_per_s": 9.0, "resistivity_times_mean_free_path_1e-16_ohm_m2": 12.9, "lowest_plasma_frequency_eV": 4.96, "highest_plasma_frequency_eV": 6.51, "resistivity_times_mean_free_path_along_best_axis_1e-16_ohm_m2": 11.0, "resistivity_times_mean_free_path_along_worst_axis_1e-16_ohm_m2": 18.2}, "ground_state": {"method": "r²SCAN", "program": "dft", "energy_above_hull_meV_per_atom": 87, "magnetic_order": "none"}, "notes_on_the_results": {"notes": ["The plasma frequency is 6.51 eV along a, 6.44 along c and 4.96 along b, with a root mean square of 6.01. On their own k-mesh, these sums have 0.39 states per eV and atom at the Fermi level.", "The resistivity times λ is 11.0 × 10⁻¹⁶ Ω m² along c, 11.6 along a and 18.2 along b, with a harmonic mean of 12.9."]}, "run_times": {"this_property": ["r²SCAN single point with band energies (6 atoms, 336 k-points, bands at 98 k-points): 28 s on 4 vCPUs (AMD EPYC).", "r²SCAN single point with band energies, 4 runs (6 atoms, 336 k-points): from 14 s to 20 s (both of those: bands at 320 k-points) on 16 vCPUs (AMD EPYC), summing to 70 s.", "BoltzTraP2, band interpolation and Boltzmann transport, 3 runs (6 atoms, 6 bands): from 15 s (98 irreducible k-points) to 17 s (627 irreducible k-points) on 4 vCPUs (AMD EPYC), summing to 48 s.", "Together these used 24 vCPU-minutes."]}}